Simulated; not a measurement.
{"formula": "Ra3CaU2O9", "space_group": "P-3m1", "property": "effective masses", "method": {"name": "r²SCAN+U without spin–orbit coupling or phonons, as the bare bands' conductivity masses, averaged over each edge's carriers at 300 K", "program": "The DFT code and BoltzTraP2 26.3.1"}, "notes": ["A carrier's mass is the harmonic mean over directions.", "The distance to the next band is the least at one k-point, among the states within 0.1 eV of the edge.", "The moments are held in their order, which a real crystal may have lost at 300 K. Another order, even of nearly the same energy, can halve or double a heavy mass.", "Values are capped at 50 mₑ. A heavier mass is only rough, and the interpolation's noise can make it far too light.", "These masses can depend strongly on the U, and with the same U two codes differed by a quarter in one of our tests. Real carriers in such a crystal may hop as small polarons, which are left out.", "In reality an actinide's 5f bands are much changed by spin–orbit coupling and by correlation, which are left out, so the figures for any edge that is made of them are only a rough guide.", "The remaining notes are on the crystal's structure and ground state.", "Nearly all the compounds of Ra from which the hull is built are copies of like elements' compounds, so a missing competing phase is likelier than usual.", "The ground state's moments on uranium are the spins alone, without the orbital moments that spin–orbit coupling brings. The real moments on uranium, and their order, may be quite different, or they may vanish.", "In our tests on UO₂, CeO₂ and CeF₃, the gap in r²SCAN+U was about 1 to 3 eV too narrow (against the measured gaps in Chen and Kaltsoyannis, J. Phys. Chem. C 126, 11426, 2022; Lukens et al., Chemical Science, 2023; and Itoh et al., Journal of Luminescence, 2009).", "With spin–orbit coupling a gap in r²SCAN+U is usually too narrow, so it needn't be nearer the real one than the gap without.", "r²SCAN+U can choose the wrong magnetic order, or give one to a crystal that really has none."], "caution": "Some of these results are doubtful; see the notes after them.", "structure": {"cell": {"a": 6.246, "c": 7.668}, "sites": [["Ra", "1a", 0, 0, 0], ["Ra", "2d", "1/3", "2/3", 0.3471], ["Ca", "1b", 0, 0, 0.5], ["U", "2d", "1/3", "2/3", 0.8317], ["O", "3e", 0.5, 0, 0], ["O", "6i", 0.1744, 0.8256, 0.6758]], "relaxed_in": "r²SCAN+U (U = 1 eV on uranium)", "starting_structure": "a guess, made by putting other elements into another crystal's structure, with its cell estimated from like compounds, by learned potentials and a fit to DFT's volumes"}, "values": {"electron_mass_mₑ": 5.5, "electron_masses_by_direction_mₑ": {"in the ab plane": 3.9, "along c": 26}, "electron_density_of_states_mass_mₑ": 8.9, "effective_density_of_conduction_states_at_300_K_per_cm3": 6.7e+20, "conduction_bottom_at": "Γ", "distance_to_the_next_conduction_band_of_its_spin_eV": 0.0, "hole_mass_mₑ": "over 50", "hole_masses_by_direction_mₑ": {"in the ab plane": "over 50", "along c": 40}, "hole_density_of_states_mass_mₑ": 28, "effective_density_of_valence_states_at_300_K_per_cm3": 3.7e+21, "valence_top_at": "K", "distance_to_the_next_valence_band_of_its_spin_eV": 1.15}, "ground_state": {"method": "r²SCAN+U", "program": "dft", "energy_above_hull_meV_per_atom": 0, "magnetic_order": "antiferromagnetic"}, "notes_on_the_results": {"notes": ["Two bands of one spin meet at the conduction bottom, to within 5 meV.", "Holes, whose edge lies at K: 540 mₑ in the ab plane and 40.5 along c, with a harmonic mean of 110. Their density-of-states mass, with all bands and valleys, is 27.7 mₑ. At the edge's own wavevector, the next band of its spin lies 1.15 eV lower. Among the states within 0.1 eV of the edge, that vertical distance is no smaller."], "on_the_method": {"known_error": "We have no test on magnets or on bands as narrow as its electrons' and holes', whose masses depend strongly on the functional and the U, and whose real carriers often hop as small polarons."}}, "run_times": {"this_property": ["r²SCAN+U single point with band energies, 4 runs (15 atoms, 144 k-points, spin-polarised): from 31 s (bands at 38 k-points) to 2.9 min (bands at 320 k-points) on 16 vCPUs, summing to 6.7 min.", "BoltzTraP2, band interpolation and Boltzmann transport (15 atoms, 14 bands, 188 irreducible k-points): 7 s on 4 vCPUs (Intel Xeon).", "Together these used 1.8 vCPU-hours."]}}